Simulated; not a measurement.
{"formula": "Nb2RuPt6", "space_group": "C2/m", "property": "plasma frequency and Fermi velocity", "method": {"name": "r²SCAN", "program": "The DFT code and BoltzTraP2 26.3.1", "known_error": "In our tests on 28 metals, its plasma frequencies missed the measured ones by 13% in the median and were mostly too high, most of all in the magnets Fe and FeSn, at 1.7 and 2.6 times the measured."}, "notes": ["BoltzTraP2 interpolated the bands from 1171 irreducible k-points. The sums over the Fermi surface are at 300 K, without spin–orbit coupling. The plasma frequency is Drude's, unscreened. All electrons are taken to have one mean free path λ, which isn't calculated. Correlations that make electrons heavier are left out."], "values": {"plasma_frequency_eV": 3.62, "rms_fermi_velocity_1e5_m_per_s": 3.75, "resistivity_times_mean_free_path_1e-16_ohm_m2": 15.1, "lowest_plasma_frequency_eV": 3.43, "highest_plasma_frequency_eV": 3.79, "resistivity_times_mean_free_path_along_best_axis_1e-16_ohm_m2": 14.1, "resistivity_times_mean_free_path_along_worst_axis_1e-16_ohm_m2": 16.4}, "structure": {"cell": {"a": 12.036, "b": 3.893, "c": 6.278, "beta": 108.85}, "sites": [["Nb", "4i", 0.4422, 0, 0.6826], ["Ru", "2a", 0, 0, 0], ["Pt", "4i", 0.103, 0, 0.6669], ["Pt", "4i", 0.2182, 0, 0.3374], ["Pt", "4i", 0.3358, 0, 0.9934]], "relaxed_in": "r²SCAN", "starting_structure": "a calculated one from the Alexandria database"}, "ground_state": {"method": "r²SCAN", "program": "dft", "energy_above_hull_meV_per_atom": 71, "magnetic_order": "none"}, "notes_on_the_results": {"notes": ["The plasma frequency is 3.79 eV along b, 3.65 at 12° from [10−1] and 3.43 at 25° from [101], with a root mean square of 3.62. On their own k-mesh, these sums have 0.55 states per eV and atom at the Fermi level.", "The resistivity times λ is 14.1 × 10⁻¹⁶ Ω m² along b, 14.8 at 13° from [10−1] and 16.4 at 24° from [101], with a harmonic mean of 15.1."]}, "run_times": {"this_property": ["r²SCAN single point with band energies, 5 runs (9 atoms, 360 k-points): from 5 s (bands at 153 k-points) to 16 s (bands at 1,171 k-points) on 16 vCPUs (AMD EPYC), summing to 51 s.", "BoltzTraP2, band interpolation and Boltzmann transport, 3 runs (9 atoms, 6 bands): from 3 s (153 irreducible k-points) to 9 s (1,171 irreducible k-points) on 4 vCPUs (AMD EPYC), summing to 16 s.", "Together these used 15 vCPU-minutes."]}}